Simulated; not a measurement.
{"formula": "Mg0.938Ag0.062Te", "space_group": "P6_3mc", "property": "random alloy", "of": {"alloy": "Mg1-xAgxTe", "x": 0.062}, "method": {"name": "r²SCAN+rVV10 on a special quasirandom cell of 64 atoms, at 0 K and without the entropy of mixing", "program": "The DFT code, and icet 4.0 for the arrangement", "known_error": "We have no test on such alloys, and in our tests on eight alloys of two metals, the mixing energy missed the measured or fitted one by 17 meV per atom on average, and by 48 in Cu–Au."}, "notes": ["Mg and Ag differ by an odd number of valence electrons. The cell has no spin and no defect to compensate that, where a real alloy may trap or compensate its carriers.", "In our tests two codes' mixing energies differed by up to 1.3 meV per atom, which here would be 0.04 eV in the interaction parameter.", "The cell holds only 2 Ag atoms, so it is a rough stand-in for a random alloy.", "The distances are means over each shared site's 4 nearest atoms.", "The formation energy is relative to fcc Ag, hcp Mg and trigonal Te."], "values": {"mixing_energy_meV_per_atom": 18.4, "interaction_parameter_eV_per_shared_site": 0.629, "formation_energy_eV_per_atom": -0.939, "density_g_per_cm3": 3.92, "volume_Å3_per_atom": 33.26, "volume_above_vegards_law_percent": 0.3, "mean_nearest_neighbour_distances_Å": {"Mg–Te": 2.79, "Ag–Te": 2.77}}, "structure": {"cell": {"a": 4.536, "c": 7.47}, "sites": [[{"Mg": 0.938, "Ag": 0.062}, "2b", "1/3", "2/3", 0], ["Te", "2b", "1/3", "2/3", 0.3735]], "relaxed_in": "r²SCAN+rVV10", "starting_structure": "one between the relaxed MgTe and AgTe, both begun in the structure of MgTe, which is a measured one from the Crystallography Open Database"}, "ground_state": {"method": "r²SCAN+rVV10", "program": "dft", "energy_above_hull_meV_per_atom": 31}, "notes_on_the_results": {"notes": ["The cell has no gap in r²SCAN+rVV10, so HSE06 wasn't run.", "AgTe keeps this space group, but differs much from MgTe in its atoms' places or its cell's shape, and the mixing energy and Vegard's law are taken from that form.", "Among measured and predicted phases the hull is of MgTe (P6_3mc), Ag2Te (P2_1/c) and MgTe2 (Pa-3), and lies 13 meV per atom below those end members.", "The mixing energy takes the end members on the cell's own k-points, and would be 18.4 meV per atom with them on their usual meshes. In our tests on small cells of metals, the k-points left errors of up to 4 meV per atom in the mixing energy.", "Neither end member was found to have moments, and the cell was calculated without spin. Another cell, which was started with parallel spins on Ag, gave a mixing energy of 18.6 meV per atom, at x = 0.0625.", "The structure is the supercell's average, in MgTe's symmetry, and the atoms lie up to 0.20 Å from its sites. A learned potential took the relaxation's first steps, and DFT finished it."]}, "run_times": {"this_property": ["r²SCAN+rVV10 single point, 3 runs (4 atoms): from 4 s (75 k-points) to 5 s (320 k-points) on 4 vCPUs (Intel Xeon 6975P-C), summing to 14 s.", "r²SCAN+rVV10 relaxation (4 atoms, 75 k-points, 4 steps): 7 s on 4 vCPUs (AMD EPYC 9R45).", "r²SCAN+rVV10 single point with band energies, 2 runs (4 atoms, 75 k-points): 4 s (bands at 3 k-points) and 14 s (bands at 60 k-points) on 4 vCPUs (Intel Xeon).", "r²SCAN+rVV10+SOC single point with band energies (4 atoms, 75 k-points, bands at 9 k-points): 8 s on 4 vCPUs (Intel Xeon 6975P-C).", "r²SCAN+rVV10+SOC single point with band energies (4 atoms, 75 k-points, with a search for the band edges over many further k-points): 5 s on 16 vCPUs (AMD EPYC).", "The learned potential PET-MAD, first guess at the structure, which DFT may not use (4 atoms): 13 s on 4 vCPUs (AMD EPYC).", "r²SCAN+rVV10 single point, 10 runs (4 atoms): from 8 s (500 k-points, light settings) to 21 s (1,024 k-points) on 4 vCPUs (AMD EPYC), summing to 2.0 min.", "r²SCAN+rVV10 single point, 5 runs: from 8 s (8 atoms, 243 k-points, spin-polarised, light settings) to 6.8 min (64 atoms, 4×4×4 k-mesh, spin-polarised) on 16 vCPUs (AMD EPYC), summing to 11 min.", "r²SCAN+rVV10 relaxation, 2 runs (4 atoms, 405 k-points): 10 s (2 steps) and 26 s (9 steps) on 4 vCPUs (AMD EPYC).", "r²SCAN+rVV10 relaxation, 3 runs: from 29 s (4 atoms, 2,304 k-points, 11 steps) to 4.5 min (64 atoms, 3×3×3 k-mesh, spin-polarised, 7 steps) on 16 vCPUs (AMD EPYC), summing to 8.0 min.", "r²SCAN+rVV10 single point with band energies (4 atoms, 500 k-points, bands at 158 k-points): 12 s on 4 vCPUs (AMD EPYC).", "r²SCAN+rVV10 single point with band energies (64 atoms, 3×3×3 k-mesh, bands at 106 k-points): 8.1 min on 16 vCPUs (AMD EPYC).", "The learned potential PET-OMat, relaxations of the shaken end members, with the choice of their supercell (64 atoms): 31 s on 4 vCPUs (AMD EPYC).", "icet and the learned potential PET-OMat, search for a special quasirandom structure, and its relaxation to start DFT from (64 atoms): 34 s on 4 vCPUs (AMD EPYC).", "Together these used 7.4 vCPU-hours.", "Of these, the runs added for a random alloy's supercell (methods run: r²SCAN+rVV10, a learned potential) used 7.4 vCPU-hours.", "A calculation may also rest on runs that weren't added for it.", "Its runs, timed or not, include those on its pure end members."]}}